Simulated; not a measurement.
{"step": "SiHOC(CF3)(CHC(CF3)(O))* → SiOC(CF3)(CHC(CF3)(O))* + H*", "face": "Ir(111)", "about": "Part of a network of reactions for the thermal atomic layer deposition of Ir on itself. The slab was cut from the crystal at rev-vdW-DF2's lattice (a = 3.859 Å), and is 11.1 Å thick, with its lowest 67% of atoms held. In rev-vdW-DF2's tests of this slab with Cl, CO and an adatom, a finer k-mesh than the energies' moved an energy of adsorption by up to 0.02 eV (1.0%), a wider cell (where the site was the same) by 0.05 eV (2.3%), and more held layers by 0.06 eV (2.9%), where the percentages are of those energies' mean size.", "method": "Plane-wave PAW DFT in our DFT code. rev-vdW-DF2 made the structures and vibrations, from starts that learned potentials proposed, and r²SCAN+rVV10, optB88-vdW and RPBE are single points on those structures. optB88-vdW is close kin to rev-vdW-DF2, so their agreement shows little, and RPBE has no dispersion, so it binds large fragments too weakly. A star marks what is adsorbed. Each fragment is alone in its cell on a clean face, where a film that grows is crowded and rough. Energies are electronic, with no zero-point energy unless they say so. The slab is Ir150, with its lowest 100 atoms held, in a cell of 1.61 nm² by 30 Å, with a dipole correction. Its k-mesh is 2×2 shifted for structures and 3×3 shifted for energies, which are extrapolated from a Gaussian smearing of 0.2 eV. Each energy had a search for lower electronic states. rev-vdW-DF2's also tested for a magnet, and the other methods have spin only where it found one. Wavenumbers are with the slab held still, so by the reduced mass the stretch of a bond to one of its atoms is too low, by up to about half where that atom is much the lighter. Reactants and products are each at their lowest found, and apart, from runs that aren't among those timed here. Atoms count as bonded within 1.22 times the sum of their covalent radii plus 0.1 Å, and hollows of different stacking aren't told apart.", "search": "The learned potential PET-MAD began 18 scans and 40 guesses with the bonds half made, and refined the lowest, which it also tried at 24 other places. Another learned potential climbed from 32 copies of the lowest tops. DFT tried 4 of the lowest paths, and a lower one may exist. Moves between sites and conformers are taken to be faster than the step. One calculator jumped between all these structures, which is the likely cause of any warning on its trajectory's energy.", "known_errors": ["Against 15 barriers of small molecules on Ru, Rh, Ir and NiAl, derived from measurements (three are those of functionals that match molecular beams, one of them RPBE), the mean absolute error was 0.41 eV (46% of the mean size) in rev-vdW-DF2, 0.50 (55%) in r²SCAN+rVV10, 0.35 (39%) in optB88-vdW and 0.16 (18%) in RPBE. On average rev-vdW-DF2 put the 7 from the gas 0.56 eV (77%) too low, the 5 splittings on the surface 0.29 eV (31%) too low and the 3 recombinations 0.28 eV (22%) too high. In rev-vdW-DF2, 29 differences between them of over 0.2 eV (0.87 on average) were 58% off, and 86% had the right sign. So rev-vdW-DF2 missed our pass mark (0.2 eV and 25%, with differences under 50% off and 85% right in sign). RPBE met it. Trends between faces are barely tested. No measured case had a halogen, a precursor or a large ligand, or was on Mo or a silicide.", "A random 162 steps were searched again on PET-MAD alone, about three times as hard and from another seed. In rev-vdW-DF2 its top was over 0.1 eV lower (about 14% of a typical barrier) in 24, and that much higher in 11. Only 10 of the lower ones were converged saddles that lead to the products, and those were at most 0.5 eV lower.", "As a test of the program alone, VASP made r²SCAN+rVV10 single points on the same structures for 1099 steps of smaller fragments without spin. Its barriers differed from our DFT code's by a mean 0.004 eV (0.6% of their mean size), and by at most 0.03."], "outcome": "The top is a saddle that was converged on DFT's forces, with a negative curvature along its mode. DFT relaxations from its two sides gave the structures before and after it. Those could stop at 0.05 eV/Å, so either may be a shelf and no true minimum.", "top_above_the_reactants_eV": {"rev-vdW-DF2": 0.39, "r²SCAN+rVV10": 0.31, "optB88-vdW": 0.41, "RPBE": 0.28, "range": "0.13 eV, 37% of their mean size (0.10 eV without RPBE)"}, "reaction_energy_eV": {"rev-vdW-DF2": -0.02, "r²SCAN+rVV10": -0.12, "optB88-vdW": 0.02, "RPBE": -0.11, "range": "0.14 eV, of values near zero (0.14 eV without RPBE)", "signs": "too near zero to tell"}, "rates": {"about": "By transition-state theory, at kT/h over the highest in free energy of the top and the two sides, with no tunnelling, diffusion or count of equivalent paths. Where two fragments meet, a constant is per site, and is to be multiplied by both coverages. The adsorbate's atoms vibrate harmonically on a rigid slab, with imaginary modes and those under 50 cm⁻¹ raised to that, which understates the entropy of what is loosely bound.", "°C": [200, 300, 400], "forward": {"rev-vdW-DF2_zero_point_change_to_the_top_eV": -0.04, "rev-vdW-DF2_prefactor_over_the_top_at_300_°C_per_s": "1.9e+13", "log10_rate_constant_per_s": {"rev-vdW-DF2": [9.6, 10.3, 10.7], "r²SCAN+rVV10": [10.4, 10.9, 11.3], "optB88-vdW": [9.3, 10.0, 10.5], "RPBE": [10.7, 11.2, 11.6], "range": [1.4, 1.2, 1.1], "range_without_RPBE": [1.1, 0.9, 0.8]}}, "backward": {"rev-vdW-DF2_zero_point_change_to_the_top_eV": -0.03, "rev-vdW-DF2_prefactor_over_the_top_at_300_°C_per_s": "5.1e+12", "log10_rate_constant_per_s": {"rev-vdW-DF2": [8.6, 9.4, 9.9], "r²SCAN+rVV10": [8.4, 9.2, 9.7], "optB88-vdW": [8.8, 9.5, 10.0], "RPBE": [8.8, 9.5, 10.0], "range": [0.4, 0.3, 0.3], "range_without_RPBE": [0.4, 0.3, 0.3]}}}, "in_rev-vdW-DF2": {"apart": {"SiHOC(CF3)(CHC(CF3)(O))*": "O to 1 Ir; C to 1 Ir (×3); Si to 3 Ir", "H*": "H to 1 Ir", "SiOC(CF3)(CHC(CF3)(O))*": "O to 1 Ir; C to 1 Ir (×3); Si to 3 Ir"}, "along_the_path": {"before": {"eV_against_the_top_on_the_structures_mesh": -0.28, "parting_Si7–H8_Å": 1.49, "bonded": "O to 1 Ir; C to 1 Ir (×3); Si to 3 Ir"}, "top": {"eV_against_the_top_on_the_structures_mesh": 0.0, "parting_Si7–H8_Å": 1.58, "bonded": "O to 1 Ir; C to 1 Ir (×3); Si to 3 Ir"}, "after": {"eV_against_the_top_on_the_structures_mesh": -0.29, "parting_Si7–H8_Å": 2.73, "bonded": "O to 1 Ir; C to 1 Ir (×3); Si to 3 Ir; H to 1 Ir"}}, "at_the_top": {"bonds_to_the_slab_Å": {"O1–Ir(s)": [2.05], "C2–Ir(s)": [2.27], "C3–Ir(s)": [2.2], "C5–Ir(s)": [2.17], "Si7–Ir(s)": [2.3, 2.32, 2.55]}, "own_bonds_Å": {"O1–C2": 1.33, "C2–C3": 1.43, "C3–C5": 1.51, "C5–O6": 1.46, "O6–Si7": 1.65, "Si7–H8": 1.58, "C5–C9": 1.55, "C9–F10": 1.36, "C9–F11": 1.35, "C9–F12": 1.35, "C2–C13": 1.54, "C13–F14": 1.35, "C13–F15": 1.35, "C13–F16": 1.35}, "bader_charge_e": 0.29, "bader_charges_e": {"O1": -0.97, "C2": 0.6, "C3": -0.06, "C5": 0.35, "O6": -1.26, "Si7": 2.31, "C9": 1.77, "F10": -0.61, "F11": -0.63, "F12": -0.64, "C13": 1.76, "F14": -0.61, "F15": -0.64, "F16": -0.64}, "work_function_eV": {"clean": 5.75, "with_it": 5.86}, "d_band_centre_of_the_bonded_atoms_when_clean_eV": -2.13, "largest_move_of_a_slab_atom_Å": 0.29, "wavenumbers_cm-1": "475i 54 57 60 72 78 85 121 147 189 196 234 241 258 287 310 340 374 385 443 457 473 492 511 544 552 580 599 648 672 699 769 793 865 901 914 996 1065 1076 1093 1102 1106 1172 1200 1272 1376 1704 3055", "structure_Å": "O1 0.00 0.00 2.03; C2 1.32 0.00 2.25; C3 2.10 -1.20 2.29; H4 3.05 -1.14 2.83; C5 1.51 -2.59 2.28; O6 2.53 -3.46 2.87; Si7 3.47 -4.15 1.70; H8 4.77 -4.91 2.15; C9 0.31 -2.88 3.23; F10 0.58 -2.39 4.47; F11 0.12 -4.21 3.33; F12 -0.87 -2.34 2.85; C13 1.76 1.13 3.19; F14 1.33 0.85 4.44; F15 1.21 2.32 2.85; F16 3.10 1.29 3.24; Ir(s) -0.34 -0.33 0.04; Ir(s) 2.39 -0.35 0.29; Ir(s) 1.07 -2.78 0.17; Ir(s) 5.19 -5.11 0.08; Ir(s) 3.84 -2.63 -0.01; Ir(s) 2.32 -5.18 0.00"}}, "notes": ["Whatever has over nine atoms other than H is in a wider cell than the rest. Each energy is taken against its own cell's clean slab."], "run_times": ["a search for a fragment's poses with the learned potential PET-MAD (166 atoms): 1,381 s on 16 vCPUs (Intel Xeon).", "a search for a step's saddles with the learned potential PET-MAD (166 atoms): 2,535 s on 16 vCPUs (AMD EPYC).", "rev-vdW-DF2 search for a saddle and its ends in our DFT code, with the learned potential PET-MAD choosing the steps, 2 runs (166 atoms): 1,235 to 3,120 s each on 16 vCPUs (AMD EPYC, Intel Xeon).", "rev-vdW-DF2 relaxation of a slab in our DFT code (150 atoms): 177 s on 16 vCPUs (AMD EPYC).", "a run of our DFT code that needed more memory, 2 runs (150 to 166 atoms): 260 to 286 s each on 16 vCPUs (AMD EPYC).", "rev-vdW-DF2 single point on a slab in our DFT code, with a search for lower electronic states, 2 runs (150 to 166 atoms): 752 to 962 s each on 32 vCPUs (AMD EPYC).", "r²SCAN+rVV10 single point on a slab in our DFT code, with a search for lower electronic states, 2 runs (150 to 166 atoms): 475 to 1,772 s each on 16 vCPUs (AMD EPYC, Intel Xeon).", "optB88-vdW single point on a slab in our DFT code, with a search for lower electronic states, 2 runs (150 to 166 atoms): 189 to 240 s each on 16 vCPUs (AMD EPYC).", "RPBE single point on a slab in our DFT code, with a search for lower electronic states, 2 runs (150 to 166 atoms): 123 to 264 s each on 16 vCPUs (AMD EPYC, Intel Xeon).", "rev-vdW-DF2 single point on a slab in our DFT code, with a search for lower electronic states (150 atoms): 111 s on 16 vCPUs (AMD EPYC).", "searches for saddles and their ends with a learned potential, and not DFT (166 atoms): 31 s on one shared H100.", "rev-vdW-DF2 force constants of an adsorbate by finite differences in our DFT code, 3 runs (166 atoms): 1,752 to 2,510 s each on 16 vCPUs (AMD EPYC)."]}